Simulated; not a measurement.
{"formula": "Pb2HIO6", "space_group": "P1", "property": "Bader charges", "method": {"name": "r²SCAN, with Bader's analysis of the density", "program": "our DFT code", "known_error": "In our tests on over 100 crystals, our DFT code's and VASP's mean charges of an element differed by 0.01 e in the median, and by about 0.3 e at most, in perchlorates, where our DFT code's match a calculation with all the electrons."}, "notes": ["A Bader charge is not an oxidation state: in a salt it's usually smaller, and in an alloy it also counts how the atoms share the space.", "Our own script averages the atoms' charges, and gives any maximum of the density on a bond between two like atoms of a non-metal or metalloid to those atoms.", "The values leave out spin–orbit coupling.", "The remaining notes are on the crystal's structure and ground state.", "The gap in r²SCAN is typically 20 to 30% too narrow, by our tests."], "structure": {"cell": {"a": 5.502, "b": 5.826, "c": 5.92, "alpha": 61.74, "beta": 62.63, "gamma": 64.14}, "sites": [["Pb", "1a", 0, 0, 0], ["Pb", "1a", 0.4646, 0.5318, 0.4948], ["H", "1a", 0.6634, 0.5898, 0.9014], ["I", "1a", 0.275, 0.3155, 0.1517], ["O", "1a", 0.0512, 0.5481, 0.3554], ["O", "1a", 0.0523, 0.525, 0.9182], ["O", "1a", 0.0815, 0.0584, 0.3615], ["O", "1a", 0.4815, 0.6169, 0.8881], ["O", "1a", 0.5261, 0.1376, 0.8997], ["O", "1a", 0.5406, 0.1582, 0.3313]], "relaxed_in": "r²SCAN", "starting_structure": "a calculated one from the Alexandria database"}, "values": {"mean_charges_e": {"Pb": 1.47, "H": 0.61, "I": 3.54, "O": -1.18}, "mean_basin_volumes_Å3": {"Pb": 21.9, "H": 2.1, "I": 8.6, "O": 14.7}}, "ground_state": {"method": "r²SCAN", "program": "our DFT code", "energy_above_hull_meV_per_atom": 23, "magnetic_order": "none"}, "run_times": {"this_property": ["Our DFT code, r²SCAN single point with Bader charges (10 atoms, 294 k-points): 16 s on 16 vCPUs (Intel Xeon)."]}}